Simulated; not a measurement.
{"material": "amorphous Ho₀.₉Ca₀.₁O₁.₄₅ on GaN", "family": "amorphous insulators on GaN and silicon carbide", "design": {"channel": "GaN", "host": "Ho", "guest": "Ca", "share": 0.1, "nitrogen": 0}, "what": "one cell of amorphous Ho₀.₉Ca₀.₁O₁.₄₅", "formula": "Ca4Ho36O58", "method": "Quenched from the melt with the learned potential PET-MAD, which also gave the vibrations, and relaxed with its cell in r²SCAN (our DFT code). The gap with vibrations is from one snapshot, so its difference from the gap at rest is noisy. A gap is at Γ. It passes over one filled level for every 20 anions, and up to as many empty ones that are spread over fewer than ten atoms. The optical permittivity is from r²SCAN in VASP.", "check_against_measurements": {"summary": "Barriers for holes were compared with 18 photoemission values from three groups, mostly of simple oxides on GaN. A change of insulator within one group's values was 0.63 eV off, against 1.03 eV for predicting no change, but among the metal oxides alone it was hardly better than predicting no change. Barriers for electrons failed the same check (1.6 eV off, no better than no change), and oxynitrides, the interface's own dipole and the other properties are unchecked.", "properties": {"barrier for holes": {"bar": "missed, with an error in a change of 0.63 eV, where 0.5 was allowed and predicting no change gives 1.03", "least_change_taken_as_resolved": "0.65 eV"}}, "failed": {"barrier for electrons": "an error in a change of 1.63 eV, against a bar of 0.50 and 1.60 for predicting no change"}}, "known_limit": "Against 12 measured cases on GaN and SiC, ten of this method's conduction edges were within about 0.8 eV, as often high as low. MgO's was about 3 eV too low, and that of an oxide of Al and Ti 1.5 eV too high. So a change in the barrier for electrons between insulators was no better than predicting none. Where our DFT code holds a lanthanide's 4f shell in the core, it uses pslibrary's PAW files with an added f projector. That projector was set by agreement with VASP, so a repeat in VASP isn't wholly independent.", "caveats": ["The learned potential treated Ho as Y. DFT has Ho with its 4f shell in the core, so the edges leave out any 4f levels.", "By our own rule, a cell is partly crystallised if its cations' strongest Bragg peak is over half a perfect crystal's. Glassy ones have 0.15 to 0.4 of it, and some lie between.", "The hybrid's gaps of these glasses can miss those of real films by about 2 eV either way. Silica's is 9.9 eV against a measured 8.9 (Afanas'ev and Stesmans, 2000), and MgO's barriers on GaN are 2.3 eV for holes and 0.1 for electrons, against a measured 1.2 and 2.8 (Supardan and colleagues, 2019)."], "quench_ps": 13.8, "partly_crystallised": false, "density_g_cm3": 8.087, "optical_permittivity_zz": 3.854, "gap_ev": {"r2scan": 3.974, "hse06": 4.944, "dielectric_dependent_pbe0": 5.764, "dielectric_dependent_pbe0_with_vibrations": 5.353}, "cations": {"Ca": {"anions_around": 5.5, "median_bond_angstrom": 2.388}, "Ho": {"anions_around": 6.056, "median_bond_angstrom": 2.263}}, "largest_force_left_ev_angstrom": 0.019, "structure_from_learned_potential": {"lattice_angstrom": [[11.442, 0.0, 0.0], [0.0, 11.442, 0.0], [0.0, 0.0, 11.442]], "sites_fractional": [["O", 0.7264, 0.7894, 0.9108], ["Ho", 0.0049, 0.0159, 0.3856], ["O", 0.092, 0.6046, 0.3387], ["O", 0.7642, 0.9397, 0.1195], ["Ho", 0.9779, 0.5109, 0.1915], ["Ho", 0.8781, 0.7986, 0.2107], ["O", 0.2226, 0.6922, 0.6089], ["Ho", 0.6536, 0.4639, 0.653], ["O", 0.9477, 0.1947, 0.7341], ["O", 0.5793, 0.9081, 0.4218], ["Ho", 0.8196, 0.2778, 0.398], ["O", 0.6573, 0.3717, 0.295], ["Ho", 0.0858, 0.7725, 0.9602], ["O", 0.3076, 0.7777, 0.3814], ["O", 0.1001, 0.934, 0.5229], ["Ho", 0.642, 0.5683, 0.2566], ["Ho", 0.8597, 0.7792, 0.6963], ["Ho", 0.8305, 0.094, 0.6318], ["O", 0.164, 0.5113, 0.1241], ["Ho", 0.3508, 0.6476, 0.9811], ["O", 0.0547, 0.86, 0.2765], ["O", 0.5656, 0.011, 0.9678], ["Ho", 0.5244, 0.2744, 0.4036], ["Ca", 0.37, 0.4629, 0.7401], ["O", 0.3006, 0.0443, 0.9996], ["O", 0.4316, 0.5894, 0.1563], ["O", 0.3636, 0.4601, 0.936], ["O", 0.9483, 0.1683, 0.4957], ["O", 0.6744, 0.7562, 0.2313], ["Ho", 0.2194, 0.2439, 0.2913], ["Ho", 0.7815, 0.9771, 0.9265], ["O", 0.2009, 0.1058, 0.719], ["Ho", 0.1168, 0.7589, 0.4528], ["O", 0.6945, 0.1381, 0.4883], ["O", 0.993, 0.9669, 0.0023], ["O", 0.8351, 0.9138, 0.3778], ["O", 0.7067, 0.3489, 0.801], ["O", 0.7817, 0.4217, 0.5231], ["O", 0.7872, 0.1717, 0.9697], ["Ho", 0.5891, 0.7424, 0.768], ["Ho", 0.2533, 0.6472, 0.238], ["Ho", 0.2641, 0.2055, 0.9019], ["Ca", 0.179, 0.9644, 0.1466], ["O", 0.9606, 0.388, 0.3342], ["O", 0.1891, 0.887, 0.8393], ["O", 0.2195, 0.3436, 0.7613], ["Ho", 0.7037, 0.7658, 0.4343], ["O", 0.6907, 0.8326, 0.6208], ["Ho", 0.8278, 0.6063, 0.9305], ["Ho", 0.081, 0.2714, 0.6127], ["O", 0.4217, 0.0766, 0.5116], ["O", 0.1905, 0.6132, 0.8797], ["O", 0.5, 0.5956, 0.6938], ["O", 0.2708, 0.2809, 0.0805], ["O", 0.4744, 0.776, 0.9258], ["O", 0.6791, 0.065, 0.7481], ["O", 0.4267, 0.1495, 0.8024], ["Ho", 0.9551, 0.1549, 0.0974], ["Ho", 0.7238, 0.3167, 0.119], ["O", 0.386, 0.3432, 0.2954], ["O", 0.2349, 0.7636, 0.089], ["O", 0.0414, 0.4522, 0.6044], ["Ca", 0.4155, 0.6852, 0.5322], ["O", 0.7445, 0.6162, 0.7458], ["O", 0.5826, 0.6214, 0.4365], ["Ho", 0.6034, 0.1959, 0.8664], ["O", 0.9446, 0.6769, 0.0743], ["Ho", 0.4469, 0.1033, 0.1201], ["Ho", 0.3454, 0.2027, 0.6244], ["O", 0.9197, 0.3503, 0.0757], ["Ho", 0.5735, 0.9951, 0.5944], ["O", 0.303, 0.0767, 0.2569], ["O", 0.4829, 0.9266, 0.1852], ["O", 0.2183, 0.2452, 0.4839], ["Ho", 0.4036, 0.9507, 0.3561], ["O", 0.5464, 0.2677, 0.0456], ["Ho", 0.935, 0.5269, 0.4656], ["O", 0.8086, 0.1718, 0.2337], ["Ho", 0.5982, 0.8337, 0.0751], ["O", 0.9686, 0.7097, 0.8273], ["O", 0.484, 0.3442, 0.6007], ["O", 0.9778, 0.4789, 0.8704], ["O", 0.0691, 0.2086, 0.9381], ["O", 0.4472, 0.8757, 0.6906], ["Ho", 0.0575, 0.0395, 0.8285], ["Ho", 0.1481, 0.4345, 0.9549], ["Ho", 0.6928, 0.0216, 0.2913], ["Ho", 0.4, 0.9513, 0.8704], ["O", 0.837, 0.6275, 0.3208], ["Ca", 0.2414, 0.9022, 0.6523], ["O", 0.0726, 0.1211, 0.2375], ["O", 0.7243, 0.5113, 0.0819], ["O", 0.9658, 0.6929, 0.5681], ["Ho", 0.0849, 0.5974, 0.7148], ["Ho", 0.8888, 0.3121, 0.8685], ["O", 0.5444, 0.1354, 0.281], ["Ho", 0.4159, 0.3968, 0.112], ["O", 0.898, 0.9574, 0.7563]]}, "structure_after_r2scan": {"lattice_angstrom": [[11.312, -0.351, 0.224], [-0.351, 11.166, 0.312], [0.224, 0.312, 11.446]], "sites_fractional": [["O", 0.7036, 0.7814, 0.9434], ["Ho", 0.0072, 0.0047, 0.3899], ["O", 0.1118, 0.5973, 0.3533], ["O", 0.7988, 0.9635, 0.111], ["Ho", 0.9978, 0.5222, 0.2157], ["Ho", 0.889, 0.8067, 0.2022], ["O", 0.2228, 0.668, 0.618], ["Ho", 0.6278, 0.4773, 0.6214], ["O", 0.9486, 0.1745, 0.7284], ["O", 0.5663, 0.8898, 0.4403], ["Ho", 0.8197, 0.2615, 0.3879], ["O", 0.6711, 0.3543, 0.2845], ["Ho", 0.0852, 0.7794, 0.9611], ["O", 0.3069, 0.7881, 0.3892], ["O", 0.0487, 0.9033, 0.5525], ["Ho", 0.6868, 0.5494, 0.299], ["Ho", 0.8845, 0.7876, 0.6881], ["Ho", 0.8312, 0.0624, 0.6323], ["O", 0.1741, 0.5328, 0.1239], ["Ho", 0.3248, 0.6322, 0.9814], ["O", 0.0623, 0.8501, 0.2911], ["O", 0.5612, 0.0188, 0.9637], ["Ho", 0.5256, 0.2624, 0.3957], ["Ca", 0.3281, 0.5131, 0.738], ["O", 0.3097, 0.0661, 0.9979], ["O", 0.4329, 0.6124, 0.1447], ["O", 0.3754, 0.453, 0.9245], ["O", 0.9471, 0.1532, 0.4907], ["O", 0.6896, 0.7563, 0.2442], ["Ho", 0.2245, 0.2452, 0.2778], ["Ho", 0.7523, 0.98, 0.9271], ["O", 0.1806, 0.1016, 0.6833], ["Ho", 0.1197, 0.7456, 0.4647], ["O", 0.6969, 0.1349, 0.4956], ["O", 0.0227, 0.9558, 0.018], ["O", 0.8352, 0.9191, 0.3647], ["O", 0.693, 0.3576, 0.7641], ["O", 0.7571, 0.4293, 0.4836], ["O", 0.7921, 0.1947, 0.9548], ["Ho", 0.5916, 0.7492, 0.7756], ["Ho", 0.2633, 0.6681, 0.2392], ["Ho", 0.2858, 0.2435, 0.9077], ["Ca", 0.1792, 0.9714, 0.1429], ["O", 0.9789, 0.3807, 0.3576], ["O", 0.1976, 0.8991, 0.8365], ["O", 0.2335, 0.3373, 0.7319], ["Ho", 0.7092, 0.7789, 0.4483], ["O", 0.718, 0.8645, 0.623], ["Ho", 0.8172, 0.6147, 0.9393], ["Ho", 0.0801, 0.2547, 0.594], ["O", 0.4217, 0.0855, 0.5082], ["O", 0.1782, 0.5883, 0.8766], ["O", 0.5008, 0.6086, 0.6898], ["O", 0.2698, 0.3034, 0.0874], ["O", 0.4598, 0.7689, 0.9253], ["O", 0.6773, 0.0706, 0.7505], ["O", 0.4226, 0.1532, 0.789], ["Ho", 0.9463, 0.1388, 0.0935], ["Ho", 0.7367, 0.3212, 0.1063], ["O", 0.404, 0.3398, 0.2803], ["O", 0.2369, 0.7775, 0.0819], ["O", 0.988, 0.4158, 0.6436], ["Ca", 0.4246, 0.7097, 0.535], ["O", 0.747, 0.6399, 0.7515], ["O", 0.5991, 0.6148, 0.4579], ["Ho", 0.597, 0.2042, 0.8547], ["O", 0.9442, 0.6752, 0.0785], ["Ho", 0.4594, 0.0972, 0.1131], ["Ho", 0.3424, 0.2213, 0.6201], ["O", 0.9471, 0.3619, 0.1078], ["Ho", 0.5683, 0.0074, 0.5957], ["O", 0.3051, 0.0767, 0.2519], ["O", 0.5002, 0.914, 0.189], ["O", 0.2249, 0.2503, 0.468], ["Ho", 0.4102, 0.9644, 0.3572], ["O", 0.5517, 0.27, 0.0373], ["Ho", 0.9324, 0.5081, 0.4804], ["O", 0.8026, 0.1697, 0.2244], ["Ho", 0.5677, 0.771, 0.0954], ["O", 0.9733, 0.7112, 0.8285], ["O", 0.4915, 0.3501, 0.5678], ["O", 0.9476, 0.4733, 0.8838], ["O", 0.0842, 0.218, 0.9397], ["O", 0.4451, 0.8756, 0.6952], ["Ho", 0.0609, 0.0512, 0.8336], ["Ho", 0.0987, 0.4133, 0.9904], ["Ho", 0.6899, 0.0007, 0.2657], ["Ho", 0.3911, 0.9501, 0.8743], ["O", 0.8634, 0.6241, 0.3247], ["Ca", 0.2327, 0.9145, 0.6481], ["O", 0.0669, 0.1182, 0.2324], ["O", 0.7063, 0.5159, 0.0891], ["O", 0.9695, 0.6646, 0.5787], ["Ho", 0.0616, 0.5768, 0.7301], ["Ho", 0.8709, 0.3232, 0.8016], ["O", 0.5462, 0.1164, 0.2821], ["Ho", 0.4398, 0.4097, 0.1043], ["O", 0.8934, 0.9499, 0.7886]]}, "run_times": ["r²SCAN and HSE06 on the channel's crystal in our DFT code (4 atoms): 11 s on 16 vCPUs (Intel Xeon).", "melt, quench and vibrations of the glass with PET-MAD, 6 runs (98 atoms): 780 to 1,859 s each on 4 vCPUs (AMD EPYC, Intel Xeon).", "r²SCAN relaxation of the glass in our DFT code, 6 runs (98 atoms): 123 to 684 s each on 16 vCPUs (AMD EPYC).", "levels of the glass in our DFT code, once with HSE06 and twice with dielectric-dependent PBE0, 6 runs (98 atoms): 219 to 588 s each on 16 vCPUs (AMD EPYC, Intel Xeon).", "melt and quench of the insulator on the channel with PET-MAD, 10 runs (280 atoms): 613 to 1,698 s each on 16 vCPUs (AMD EPYC, Intel Xeon).", "r²SCAN relaxation of the stack in our DFT code, 10 runs (370 atoms): 505 to 1,003 s each on 16 vCPUs (AMD EPYC, Intel Xeon)."]}